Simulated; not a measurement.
{"formula": "Hg3Te2S", "space_group": "Cmc2_1", "property": "relaxed structure and formation energy", "method": {"name": "r²SCAN+rVV10", "program": "our DFT code", "known_error": "On compounds with a large volume per atom in our tests, it missed measured formation enthalpies by 0.06 eV per atom and volumes by 1.7% on average. Its competing phases and elements may have used one too. Put on one zero, their energies agreed within 0.13 meV per atom in nine of ten, but about one magnetic run in fifty ended in another state."}, "notes": ["A learned potential took the relaxation's first steps, and DFT finished it. No distortion of lower symmetry was looked for, except any that an order of spins or orbitals brings, so the crystal may be unstable against one.", "The values with spin–orbit coupling rest on a further run, with no atom moved. All the others leave it out. In our tests on six compounds, our DFT code and VASP differed by 0.01 eV per atom on average in the coupling's effect on the formation energy.", "The hull is built from a list of measured and predicted phases of these elements, in the same method. Most of those were relaxed by a learned potential and then loosely by DFT, which in a few left the potential's cell as it was.", "A label such as Hg1 counts that element's sites, in the structure's order.", "The formation energy is relative to solid Hg, trigonal Te and orthorhombic S₈."], "caution": "Some of these results are doubtful; see the notes after them.", "values": {"formation_energy_eV_per_atom": -0.16, "energy_above_hull_meV_per_atom": 28, "cohesive_energy_eV_per_atom": 1.88, "band_gap_eV": 0.0, "states_at_fermi_level_per_eV_per_atom": 0.004, "unenhanced_sommerfeld_coefficient_mJ_per_K2_per_mol_of_atoms": 0.008, "density_g_per_cm3": 7.84, "volume_Å3_per_atom": 31.4, "magnetic_order": "none", "formation_energy_with_spin_orbit_eV_per_atom": -0.175, "band_gap_with_spin_orbit_eV": 0.0, "states_at_fermi_level_with_spin_orbit_per_eV_per_atom": 0.0, "dimensions_of_bonding": 3, "is_polar": true, "nearest_neighbours_Å": {"Hg–S": 2.55, "Hg–Te": 2.82}, "neighbours": {"Hg1": "2 S at 2.55 and 2.59 Å and 2 Te at 2.82 Å [HgS₂Te₂ tetrahedron, angles 101 to 117°]", "Hg2": "1 S at 2.56 Å and 3 Te (2 at 2.82 and 1 at 2.84 Å) [HgSTe₃ tetrahedron, angles 106 to 114°]", "Te": "4 Hg (3 at 2.82 and 1 at 2.84 Å)", "S": "4 Hg (1 at 2.55, 2 at 2.56 and 1 at 2.59 Å)"}, "lowest_mixture_of_other_formulas": [{"formula": "HgTe", "space_group": "F-43m", "share_of_atoms": 0.667, "formation_energy_eV_per_atom": -0.161, "structure_is_from": "the Materials Project"}, {"formula": "HgS", "space_group": "P3_221", "share_of_atoms": 0.333, "formation_energy_eV_per_atom": -0.242, "structure_is_from": "the Materials Project"}], "energy_above_that_mixture_meV_per_atom": 28}, "structure": {"cell": {"a": 13.4, "b": 7.676, "c": 7.326}, "sites": [["Hg", "4a", 0, 0.1489, 0], ["Hg", "8b", 0.1555, 0.3214, 0.455], ["Te", "8b", 0.1626, 0.328, 0.8419], ["S", "4a", 0, 0.1563, 0.3481]], "relaxed_in": "r²SCAN+rVV10", "before_relaxation": {"source": "a calculated one from the Alexandria database", "space_group": "Cmc2_1", "cell": {"a": 13.637, "b": 7.842, "c": 7.443}, "sites": [["Hg", "4a", 0, 0.149, 0], ["Hg", "8b", 0.1553, 0.321, 0.4628], ["Te", "8b", 0.1632, 0.3298, 0.8492], ["S", "4a", 0, 0.1569, 0.3523]]}}, "notes_on_the_results": {"notes": ["The states at the Fermi level are averaged over about 0.1 eV. The mesh of k-points doesn't resolve so few, so they and the Sommerfeld coefficient are only rough.", "Through its 2 Te and 2 S, Hg1 shares corners with 12 Hg (Hg–S/Te–Hg 108 to 114°). Through its 3 Te and 1 S, Hg2 shares corners with 12 Hg (Hg–S/Te–Hg 108 to 112°).", "Another structure of this formula, one from Alexandria in space group Imm2, lies 1 meV per atom above the crystal, which counts as a tie, and has nearly the same volume.", "No lower state came from starting with parallel spins.", "Any gap is under 0.05 eV, as the valence and conduction bands touch or nearly do.", "With spin–orbit coupling any gap is at most 0.02 eV.", "Its bands, in r²SCAN+rVV10, touch or overlap only slightly, and that functional can close a real gap."]}, "run_times": {"relaxation_and_ground_state": ["The learned potential PET-MAD, first guess at the structure, which DFT may not use (12 atoms): 9 s on 4 vCPUs (Intel Xeon).", "Our DFT code, r²SCAN+rVV10 single point, 2 runs (12 atoms): 18 s (3×3×3 k-mesh, spin-polarised) and 24 s (96 k-points, light settings) on 4 vCPUs (AMD EPYC).", "Our DFT code, r²SCAN+rVV10 single point, 3 runs (12 atoms): from 9 s (96 k-points, spin-polarised, light settings) to 15 s (240 k-points) on 16 vCPUs (AMD EPYC), summing to 34 s.", "Our DFT code, r²SCAN+rVV10 relaxation (12 atoms, 5×5×5 k-mesh, 5 steps): 18 s on 16 vCPUs (AMD EPYC).", "Our DFT code, r²SCAN+rVV10 single point with band energies, 4 runs (12 atoms, 120 k-points): from 11 s (bands at 11 k-points) to 51 s (bands at 357 k-points) on 16 vCPUs (AMD EPYC), summing to 94 s.", "Our DFT code, r²SCAN+rVV10 single point with density of states (12 atoms, 64 k-points, 512-point k-mesh for the density of states): 28 s on 16 vCPUs (AMD EPYC).", "Our DFT code, r²SCAN+rVV10+SOC single point with density of states (12 atoms, 64 k-points, 512-point k-mesh for the density of states): 4.4 min on 16 vCPUs (AMD EPYC).", "Our DFT code, r²SCAN+rVV10+SOC single point with band energies (12 atoms, 64 k-points, bands at 12 k-points): 32 s on 16 vCPUs (AMD EPYC).", "Together these used 2.1 vCPU-hours."]}}